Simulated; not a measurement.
{"formula": "Cu2TiSe3", "space_group": "C2/m", "property": "point defect", "of": {"defect": "Cu on Ti's site"}, "method": {"name": "HSE06 supercell at one k-point, with the atoms held where r²SCAN left them after a search in PBEsol, and corrected for its size", "program": "VASP 6.6.1, with our DFT code for the band gap and the permittivities, our DFT code for the step to the valence-band top, and pydefect 0.10.1 for the correction", "known_error": "This sort of defect wasn't checked systematically, but donors' levels deeper than 0.1 eV were 0.3 eV from measured ones on average, and anion vacancies' 0.5 eV. Any check of this hybrid's levels against measurement, here or in the notes, used r²SCAN's step from the supercell's highest filled level to the valence-band top. None was repeated with the hybrid's own step, which is used here. That step is calculated in our DFT code, and is taken to be the same in VASP."}, "notes": ["Charges from −1 to −3 were calculated, in a supercell of 48 atoms whose images lie 10.1 Å apart. There, at one mean-value k-point, away from Γ, VASP relaxed eight defect structures with PBEsol, and then, with r²SCAN, the best at each charge that the defect held. A relaxation stops, often at its first step in the second functional, once it is predicted to gain under 4 meV more in the first or 8 meV in the second, and that gain is counted. One that runs out of steps may have up to 50 meV left. The size correction (after Kumagai and Oba) uses a static permittivity of 12 to 31 by axis, from our DFT code's perturbation theory with r²SCAN. That functional gives this crystal a direct gap of only 0.47 eV, so the permittivity is a rough one, from a coarse k-mesh that avoids the points of high symmetry.", "Where Cu has a partly filled d or f shell, its levels are less sure, since its structures and spins come from semilocal functionals, and a hybrid too can misplace such a shell.", "Each charge's spin was chosen at a k-point that splits degenerate levels, and in PBEsol unless another came close there, so a higher one may be the true one. Only the nearest neighbours are listed, so longer bonds may be left out.", "The remaining notes are on the crystal's structure and ground state.", "r²SCAN puts Cu's and Ag's filled d levels too high, so such a compound's gap is typically 0.6 to 1.1 eV too narrow, and can close."], "caution": "Some of these results are doubtful; see the notes after them.", "values": {"host_band_gap_eV": 0.84, "stable_charges": [0, -1, -2], "further_charges_may_be_stable": true, "transition_levels": [{"charges": "0/-1", "above_valence_band_eV": null, "below_conduction_band_eV": null}, {"charges": "-1/-2", "above_valence_band_eV": 0.37, "below_conduction_band_eV": 0.47}]}, "structure": {"cell": {"a": 18.724, "b": 3.758, "c": 6.691, "beta": 95.09}, "sites": [["Cu", "4i", 0.0418, 0, 0.1635], ["Cu", "4i", 0.2898, 0, 0.5626], ["Ti", "4i", 0.3532, 0, 0.9427], ["Se", "4i", 0.0901, 0, 0.8431], ["Se", "4i", 0.2448, 0, 0.2107], ["Se", "4i", 0.4172, 0, 0.6409]], "relaxed_in": "r²SCAN", "starting_structure": "a calculated one, made by putting other elements into a structure from the Materials Project or the Crystallography Open Database and relaxing it with the learned potential PET-OMat"}, "ground_state": {"method": "r²SCAN", "program": "our DFT code", "energy_above_hull_meV_per_atom": 0, "magnetic_order": "none"}, "notes_on_the_results": {"notes": ["VASP then ran HSE06 on three of the defect's structures and on the perfect cell, with the atoms held. Those are the states that were stable in r²SCAN or might become so, with any other spin that lay lowest in PBEsol but that neither of the two could hold, and the hybrid hasn't tested any other charge. The valence-band top is the perfect cell's highest level, moved by HSE06's own step from its k-point to the true top, and the gap of 0.8 eV is HSE06's by our DFT code. The step from the perfect cell's highest filled level to the valence-band top is 0.24 eV, by two HSE06 runs in our DFT code on r²SCAN's structures: the perfect supercell at its one k-point, and the crystal's own cell on a k-mesh. Having only one k-point shifts that level, usually downwards through the exact exchange, and counting the step from it cancels that error.", "As the Fermi level rises through the gap, the defect's charge goes from 0 to −1, then −2. (0/−1) isn't settled: at a charge of 0, not every starting structure settled in the search for a distortion that traps its hole. (−1/−2) lies 0.37 eV above the valence-band top and 0.47 eV below the conduction-band bottom. It isn't known whether the defect can turn positive.", "Counting from the valence-band top, the study from r²SCAN's energies, in the same gap, has (0/−1) not settled; (−1/−2) at 0.69 eV.", "At a charge of −2, with one unpaired electron and 41% of the atoms' spin on one Se and two Cu, it has 3 Se at 2.40 to 2.47 Å and 3 Cu at 2.52 to 2.64 Å, where Ti had 6 Se at 2.44 to 2.83 Å and 3 Cu at 2.71 to 2.85 Å (of which 3 Se are now 3.18 to 3.43 Å away), and lies 0.7 Å off the site. At a charge of −1, it has 3 Se at 2.39 to 2.50 Å and 3 Cu at 2.51 to 2.64 Å, where Ti had 6 Se at 2.44 to 2.83 Å and 3 Cu at 2.71 to 2.85 Å (of which 3 Se are now 3.13 to 3.49 Å away), and lies 0.7 Å off the site."]}, "run_times": {"this_property": ["Our DFT code, r²SCAN single point (12 atoms, 36 k-points): 9 s on 4 vCPUs (Intel Xeon).", "Our DFT code, HSE06 single point with band energies (12 atoms, 80 k-points, bands at 4 k-points): 4.3 min on 16 vCPUs (AMD EPYC).", "Our DFT code, HSE06 single point (12 atoms, 80 k-points): 3.1 min on 16 vCPUs (AMD EPYC).", "Our DFT code, r²SCAN single point with band energies (12 atoms, 135 k-points, bands at 4 k-points): 23 s on 4 vCPUs (Intel Xeon).", "Our DFT code, r²SCAN DFPT permittivity and Born charges with their ground state (12 atoms, 36 k-points): 3.6 min on 16 vCPUs (AMD EPYC).", "Our DFT code, r²SCAN DFPT Γ-point phonons with their ground state (12 atoms, 36 k-points): 16 min on 16 vCPUs (AMD EPYC).", "pydefect, finite-size charge corrections, 14 runs: 2 to 3 s each on 4 vCPUs (AMD EPYC), summing to 39 s.", "Our DFT code, HSE06 single point of the perfect supercell for the step to the valence-band top (48 atoms, 1 k-point): 26 s on 16 vCPUs (Intel Xeon).", "Our DFT code, HSE06 single point with band edges for the step to the valence-band top (12 atoms, 84 k-points): 46 s on 16 vCPUs (Intel Xeon).", "Its runs, timed or not, include those on the perfect crystal, and the semilocal search for the defect's structures."]}}